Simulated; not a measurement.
{"material": "amorphous Ge₂₄Si₁₆Sb₁₅Te₄₅", "family": "selector and phase-change alloys", "design": {"base": "Te", "second": "Ge", "second_percent": 24, "third": "Si", "third_percent": 16, "fourth": "Sb", "fourth_percent": 15}, "nominal_atomic_percent": {"Ge": 24.0, "Sb": 15.0, "Si": 16.0, "Te": 45.0}, "method": "One cell of this glass, which learned potentials quenched from the melt and DFT then relaxed. One cell's values scatter about the glass's. The melts were cooled under a load, which was chosen to bring six trial glasses near their measured densities. So fast a quench leaves more disorder than a real glass has, and the composition may really crystallise or unmix. VASP then calculated the cells in r²SCAN+rVV10 at one k-point, without spin. A learned potential proposes how the ions follow a strain or a field, and directions in which it slides are pinned. That can leave one cell's modulus a fifth too high. The moduli are Voigt's averages, an upper bound. Neighbours are counted within 0.4 Å of the sum of their covalent radii but not across four-membered rings, and their means are over the atoms. The mean bond length averages each kind of bond's median. The formation energy is from the elements' crystals and molecules, with no correction. The electrons' responses are plain r²SCAN's. The spectrum is of independent electrons on a finer mesh, with the empty bands raised by HSE06's shift. Tauc's line is fitted where α is 100,000 to 400,000 per cm. The index is at 1550 nm, from that spectrum alone. The index leaves out the defects' absorption, below the Tauc gap or under 0.25 eV in r²SCAN. A nearly gapless cell's index can be a fifth from the others'.", "check_against_measurements": {"summary": "Against measurements on chalcogenide films and glasses, this method's mean error, and its root-mean-square error in a change, were: density 3% low and 4% (32 cases, and 1 with no value); Young's modulus 14% low and 20% (32 cases); index 7% high and 11% (18 cases); dielectric constant κ 4% high and 24% (8 cases, and 2 with no value); Tauc gap 22% low and 29% (27 cases). Over amorphous materials of all sorts, they were 1% high and 2% for 50 bond lengths, and 1% high and 13% for 53 coordination numbers. Between like materials the Tauc gap did no better than predicting no change. There were too few cases to judge dielectric constant κ. No formation energy or thermal conductivity was compared.", "properties": {"density": {"bar": "met", "least_change_taken_as_resolved": "10%"}, "Young's modulus": {"bar": "missed, with an error in a change of 20%, against a bar of 13% and 44% for predicting no change", "least_change_taken_as_resolved": "22%"}, "refractive index": {"bar": "missed, with an error in a change of 11%, against a bar of 3.5% and 22% for predicting no change", "least_change_taken_as_resolved": "13%"}, "mean bond length": {"bar": "missed, with an error in a change of 2.7% among films, against a bar of 2% and 22% for predicting no change", "least_change_taken_as_resolved": "4%"}, "mean coordination number": {"bar": "missed, with an error in a change of 13% (15% among films), against a bar of 10% and 69% for predicting no change", "least_change_taken_as_resolved": "17%"}}, "failed": {"Tauc gap, between like materials": "an error in a change of 29%, against a bar of 9% and 24% for predicting no change"}}, "atoms_in_the_cell": {"Ge": 24, "Sb": 16, "Si": 16, "Te": 46}, "density_g_per_cm3": 5.06, "youngs_modulus_gpa": 27.262, "mean_coordination": 2.922, "mean_bond_length_angstrom": 2.636, "formation_energy_ev_per_atom": 0.052, "static_dielectric_constant": 21.061, "refractive_index": 3.923, "tauc_gap_ev": 0.83, "bulk_modulus_gpa": 20.395, "shear_modulus_gpa": 10.672, "electronic_dielectric_constant": 13.748, "hse06_gap_between_levels_at_gamma_ev": 0.77, "failures": [], "structure_from_the_learned_potential": {"cubic_cell_side_angstrom": 14.8, "positions_angstrom": {"Ge": [[10.041, 11.409, 2.498], [13.925, 8.561, 12.144], [1.687, 1.043, 7.516], [7.651, 5.536, 13.874], [2.764, 9.137, 11.089], [13.387, 11.989, 7.802], [1.706, 2.692, 0.572], [10.934, 6.113, 6.5], [5.352, 4.847, 5.577], [10.345, 8.449, 9.495], [5.825, 3.857, 11.141], [1.855, 0.262, 14.688], [3.951, 3.537, 9.479], [11.478, 8.918, 0.261], [6.8, 11.994, 4.07], [3.772, 1.45, 6.353], [8.19, 9.859, 13.748], [3.897, 14.513, 3.059], [11.857, 4.877, 13.008], [12.357, 8.147, 6.398], [4.793, 2.508, 0.016], [4.9, 14.188, 7.062], [6.786, 10.381, 11.787], [4.581, 7.137, 0.511]], "Sb": [[10.71, 0.82, 13.766], [9.209, 13.025, 4.445], [5.671, 14.458, 1.062], [2.881, 11.066, 1.696], [8.761, 12.164, 0.264], [3.638, 13.0, 9.121], [10.332, 8.779, 2.709], [14.635, 7.704, 7.825], [0.924, 5.081, 11.521], [14.267, 1.685, 6.233], [4.391, 12.613, 4.95], [6.238, 11.642, 1.485], [6.977, 10.977, 7.951], [4.07, 14.044, 13.471], [9.165, 0.161, 2.362], [11.438, 4.219, 8.284]], "Si": [[3.109, 7.543, 4.469], [12.627, 8.339, 3.974], [4.971, 3.206, 7.322], [12.194, 12.236, 2.022], [3.299, 1.869, 4.049], [8.346, 2.809, 6.002], [13.212, 1.415, 13.181], [4.055, 4.129, 3.65], [11.001, 5.103, 4.299], [7.066, 2.392, 7.872], [14.559, 9.574, 3.532], [3.175, 11.626, 13.905], [10.595, 2.448, 6.536], [11.818, 0.401, 9.942], [7.759, 4.974, 5.325], [10.122, 8.736, 13.086]], "Te": [[11.648, 2.662, 4.264], [7.318, 7.935, 0.523], [14.158, 4.177, 7.505], [2.88, 3.285, 13.048], [7.426, 8.752, 9.723], [13.123, 6.998, 14.403], [11.119, 10.206, 11.345], [7.272, 14.684, 8.065], [13.054, 5.977, 3.18], [7.955, 3.953, 9.615], [4.582, 9.605, 13.121], [9.646, 0.563, 11.157], [4.425, 7.058, 6.575], [0.786, 2.083, 3.743], [1.6, 7.42, 12.916], [12.106, 14.729, 2.071], [1.369, 11.213, 12.192], [7.218, 1.595, 4.103], [13.278, 2.322, 10.796], [1.554, 13.64, 2.145], [13.66, 11.863, 4.07], [10.24, 3.435, 14.706], [13.266, 6.644, 10.224], [4.214, 10.447, 8.066], [14.642, 14.16, 13.287], [6.738, 2.293, 13.009], [2.328, 1.561, 10.018], [7.307, 9.764, 5.292], [13.029, 13.028, 10.263], [8.494, 6.843, 6.85], [1.905, 5.466, 3.699], [9.639, 6.434, 12.161], [11.016, 10.147, 7.388], [12.677, 11.248, 14.557], [13.922, 3.15, 0.049], [5.613, 6.207, 12.194], [11.192, 0.166, 7.474], [8.815, 5.36, 3.066], [1.422, 13.261, 7.264], [2.635, 5.745, 9.391], [4.841, 8.415, 2.918], [0.803, 9.172, 1.306], [5.509, 4.652, 1.586], [6.6, 12.719, 10.908], [1.503, 9.325, 5.371], [0.158, 10.163, 9.081]]}}, "structure_relaxed_by_dft": {"cubic_cell_side_angstrom": 14.866, "positions_angstrom": {"Ge": [[10.071, 11.423, 2.532], [14.009, 8.633, 12.195], [1.696, 1.066, 7.575], [7.656, 5.494, 13.8], [2.759, 9.159, 11.12], [13.442, 11.998, 7.81], [1.749, 2.7, 0.59], [11.002, 6.137, 6.531], [5.424, 4.856, 5.608], [10.365, 8.486, 9.55], [5.808, 3.927, 11.133], [1.851, 0.255, 14.756], [3.944, 3.612, 9.474], [11.581, 8.973, 0.267], [6.802, 12.068, 4.113], [3.762, 1.503, 6.39], [8.185, 9.81, 13.812], [3.903, 14.619, 3.118], [11.893, 4.895, 13.102], [12.421, 8.181, 6.402], [4.834, 2.506, 14.824], [4.89, 14.292, 7.083], [6.784, 10.424, 11.849], [4.619, 7.077, 0.511]], "Sb": [[10.772, 0.83, 13.887], [9.23, 13.066, 4.451], [5.683, 14.565, 1.104], [2.85, 11.12, 1.711], [8.739, 12.091, 0.288], [3.643, 13.126, 9.208], [10.424, 8.808, 2.719], [14.734, 7.726, 7.788], [0.87, 5.133, 11.489], [14.343, 1.674, 6.24], [4.393, 12.705, 4.99], [6.199, 11.73, 1.516], [7.004, 11.04, 8.01], [4.08, 14.102, 13.582], [9.193, 0.174, 2.375], [11.518, 4.269, 8.35]], "Si": [[3.18, 7.583, 4.504], [12.715, 8.351, 3.983], [5.014, 3.23, 7.359], [12.218, 12.284, 2.019], [3.272, 1.909, 4.09], [8.405, 2.829, 6.057], [13.281, 1.402, 13.235], [4.112, 4.134, 3.679], [11.072, 5.124, 4.33], [7.101, 2.385, 7.901], [14.643, 9.59, 3.547], [3.176, 11.665, 13.961], [10.639, 2.467, 6.635], [11.873, 0.367, 10.004], [7.833, 4.991, 5.382], [10.193, 8.775, 13.182]], "Te": [[11.675, 2.664, 4.33], [7.337, 7.817, 0.476], [14.224, 4.185, 7.48], [2.929, 3.475, 13.183], [7.399, 8.788, 9.759], [13.192, 7.007, 14.429], [11.124, 10.268, 11.4], [7.264, 14.741, 8.107], [13.096, 5.996, 3.128], [8.004, 3.933, 9.646], [4.568, 9.614, 13.205], [9.723, 0.5, 11.275], [4.523, 7.086, 6.612], [0.752, 2.154, 3.736], [1.586, 7.425, 12.958], [12.152, 14.804, 2.107], [1.407, 11.303, 12.18], [7.282, 1.606, 4.164], [13.342, 2.291, 10.84], [1.542, 13.723, 2.176], [13.688, 11.883, 4.076], [10.337, 3.484, 14.845], [13.388, 6.709, 10.239], [4.221, 10.541, 8.208], [14.764, 14.234, 13.274], [6.709, 2.292, 12.934], [2.353, 1.626, 10.056], [7.281, 9.812, 5.355], [13.098, 13.056, 10.282], [8.54, 6.856, 6.906], [1.975, 5.488, 3.779], [9.727, 6.483, 12.207], [11.075, 10.182, 7.433], [12.723, 11.367, 14.586], [14.036, 3.109, 0.071], [5.647, 6.301, 12.137], [11.225, 0.148, 7.536], [8.885, 5.375, 3.103], [1.442, 13.338, 7.331], [2.632, 5.862, 9.41], [4.807, 8.507, 2.865], [0.772, 9.222, 1.284], [5.612, 4.598, 1.639], [6.611, 12.773, 10.965], [1.55, 9.38, 5.38], [0.167, 10.177, 9.085]]}}, "run_times": ["melt and quench on a learned NEP in LAMMPS, and an anneal on PET-MAD-S 1.6, 6 runs (98 to 102 atoms): 687 to 723 s each on 4 vCPUs (Intel Xeon).", "r²SCAN+rVV10 relaxation in VASP, 6 runs (98 to 102 atoms): 450 to 1,267 s each on 16 vCPUs (AMD EPYC, Intel Xeon).", "r²SCAN response to a field in VASP, 4 runs (98 to 102 atoms): 1,453 to 3,484 s each on 16 vCPUs (AMD EPYC, Intel Xeon).", "r²SCAN+rVV10 force constants in VASP, 4 runs (98 to 102 atoms): 377 to 644 s each on 16 vCPUs (AMD EPYC, Intel Xeon).", "r²SCAN+rVV10 elastic constants in VASP, 6 runs (98 to 102 atoms): 763 to 1,511 s each on 16 vCPUs (AMD EPYC, Intel Xeon).", "HSE06 levels in VASP, 4 runs (98 to 102 atoms): 173 to 292 s each on 16 vCPUs (AMD EPYC).", "r²SCAN optical spectrum in VASP, 4 runs (98 to 102 atoms): 428 to 590 s each on 16 vCPUs (AMD EPYC, Intel Xeon)."]}